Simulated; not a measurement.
{"formula": "Ca2SnO4", "space_group": "Cmce", "property": "lattice thermal conductivity", "of": {"temperature_K": 300}, "method": {"name": "harmonic phonons by finite displacements in r²SCAN", "program": "Our DFT code for the forces and phonopy 4.13 for the interpolation, with our own scripts for the force constants and sums", "known_error": "In our tests of r²SCAN, 11 of 136 crystals with a measured structure had an imaginary mode, and in 7 crystals whose lowest mode was at 20i to 73i cm⁻¹, VASP's lay within 9 cm⁻¹ of it."}, "notes": ["Wavevectors q are in the reciprocal axes of the conventional cell. After ≡ comes the shortest equivalent one.", "The values leave out spin–orbit coupling.", "The remaining notes are on the crystal's structure and ground state.", "The gap in r²SCAN is typically 20 to 30% too narrow, by our tests."], "caution": "Some of these results are doubtful; see the notes after them.", "structure": {"cell": {"a": 5.608, "b": 11.781, "c": 5.741}, "sites": [["Ca", "8f", 0, 0.1518, 0.4886], ["Sn", "4a", 0, 0, 0], ["O", "8e", 0.25, 0.4616, 0.25], ["O", "8f", 0, 0.1674, 0.0916]], "relaxed_in": "r²SCAN", "starting_structure": "a guess, made by putting other elements into another crystal's structure, and relaxing or resizing it with learned potentials"}, "values": {"conductivity_W_per_m_K": null}, "ground_state": {"method": "r²SCAN", "program": "our DFT code", "energy_above_hull_meV_per_atom": 79, "magnetic_order": "none"}, "notes_on_the_results": {"notes": ["No conductivity was calculated, since the Boltzmann equation needs every phonon to be real.", "There are imaginary modes at 4 of the 6 wavevectors that were calculated. The lowest calculated mode is 141i cm⁻¹ at the zone-boundary point q = (1, 0, 0) ≡ (0, 1, 0). It has 58% of its kinetic energy on O and 42% on Ca, and moves the atoms mostly along a. O moves furthest. So the crystal would distort at 0 K, unless zero-point motion prevents it. Heat can make such a structure stable, which harmonic phonons can't show.", "The remaining notes are on the crystal's structure and ground state.", "The crystal lies 79 meV per atom above another structure of this formula, a measured one (COD 1529022) in space group Pbam."]}, "run_times": {"this_property": ["Our DFT code, r²SCAN single point, 62 runs: from 10 s (14 atoms, 48 k-points) to 42 s (28 atoms, 24 k-points) on 4 vCPUs, summing to 23 min.", "Our DFT code, r²SCAN DFPT permittivity and Born charges with their ground state (14 atoms, 48 k-points, further k-points of its own for the field's response): 13 s on 16 vCPUs (AMD EPYC).", "phonopy, phonon spectrum and thermal properties from given force constants (14 atoms): 9 s on 4 vCPUs (Intel Xeon).", "phonopy, phonon density of states from given force constants (14 atoms): 4 s on 4 vCPUs (Intel Xeon).", "Together these used 98 vCPU-minutes."]}}